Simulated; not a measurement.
{"formula": "Ti2Nb2VB6", "space_group": "Cmmm", "property": "relaxed structure and formation energy", "method": {"name": "r²SCAN", "program": "dft", "known_error": "On alloys and other crystals with few anions or none in our tests, it missed measured formation enthalpies by 0.05 eV per atom and volumes by 1.5% on average. Its competing phases and elements may have used any of our builds. Put on one zero, their energies agreed within 0.13 meV per atom in nine of ten, but about one magnetic run in fifty ended in another state."}, "notes": ["A learned potential took the relaxation's first steps, and DFT finished it. No distortion of lower symmetry was looked for, except any that an order of spins or orbitals brings, so the crystal may be unstable against one.", "The hull is built from a list of measured and predicted phases of these elements, in the same method. Most of those were relaxed by a learned potential and then loosely by DFT, which in a few left the potential's cell as it was.", "In our tests the cohesive energies of 22 transition metals missed by 0.4 eV per atom on average, and a compound carries its elements' errors in proportion.", "The states at the Fermi level are averaged over about 0.1 eV.", "A label such as B1 counts that element's sites, in the structure's order.", "The formation energy is relative to ω-Ti (lower in r²SCAN than its usual form), bcc Nb, bcc V and α-rhombohedral B.", "Our list of phases has no other structure of this formula, so none was compared."], "structure": {"cell": {"a": 3.07, "b": 22.39, "c": 3.236}, "sites": [["Ti", "4i", 0, 0.3051, 0], ["Nb", "4j", 0, 0.1136, 0.5], ["V", "2c", 0.5, 0, 0.5], ["B", "4i", 0, 0.0384, 0], ["B", "4i", 0, 0.4204, 0], ["B", "4j", 0, 0.2284, 0.5]], "relaxed_in": "r²SCAN", "before_relaxation": {"source": "a calculated one from the Open Quantum Materials Database", "space_group": "Cmmm", "cell": {"a": 3.073, "b": 22.416, "c": 3.247}, "sites": [["Ti", "4i", 0, 0.3049, 0], ["Nb", "4j", 0, 0.1139, 0.5], ["V", "2c", 0.5, 0, 0.5], ["B", "4i", 0, 0.0385, 0], ["B", "4i", 0, 0.4206, 0], ["B", "4j", 0, 0.2284, 0.5]]}}, "values": {"formation_energy_eV_per_atom": -0.856, "energy_above_hull_meV_per_atom": 104, "cohesive_energy_eV_per_atom": 6.68, "band_gap_eV": 0.0, "states_at_fermi_level_per_eV_per_atom": 0.21, "unenhanced_sommerfeld_coefficient_mJ_per_K2_per_mol_of_atoms": 0.49, "density_g_per_cm3": 5.93, "volume_Å3_per_atom": 10.11, "magnetic_order": "none", "dimensions_of_bonding": 3, "is_polar": false, "nearest_neighbours_Å": {"B–B": 1.72, "Nb–B": 2.34, "Ti–B": 2.35, "V–B": 2.39}, "neighbours": {"Ti": "7 B (4 at 2.35, 2 at 2.36 and 1 at 2.58 Å), 4 Nb at 2.88 Å and 6 Ti (2 at 2.91, 2 at 3.07 and 2 at 3.24 Å)", "Nb": "7 B (2 at 2.34, 4 at 2.36 and 1 at 2.57 Å), 4 Ti at 2.88 Å, 2 V at 2.97 Å and 4 Nb (2 at 3.07 and 2 at 3.24 Å)", "V": "12 B (8 at 2.39 and 4 at 2.41 Å), 4 Nb at 2.97 Å and 4 V (2 at 3.07 and 2 at 3.24 Å)", "B1": "3 B (1 at 1.72 and 2 at 1.79 Å), 2 Nb at 2.34 Å and 4 V at 2.39 Å", "B2": "2 B at 1.79 Å (118° apart), 4 Nb at 2.36 Å, 2 V at 2.41 Å and 1 Ti at 2.58 Å", "B3": "2 B at 1.81 Å (116° apart), 6 Ti (4 at 2.35 and 2 at 2.36 Å) and 1 Nb at 2.57 Å"}, "lowest_mixture_of_other_formulas": [{"formula": "TiB2", "space_group": "P6/mmm", "share_of_atoms": 0.545, "formation_energy_eV_per_atom": -1.115, "structure_is_from": "the Materials Project"}, {"formula": "Nb2VB2", "space_group": "P4/mbm", "share_of_atoms": 0.455, "formation_energy_eV_per_atom": -0.773, "structure_is_by_analogy": true}], "energy_above_that_mixture_meV_per_atom": 104}, "notes_on_the_results": {"notes": ["No lower state came from starting with parallel or opposed spins."]}, "run_times": {"relaxation_and_ground_state": ["The learned potential PET-OMat, first guess at the structure, which DFT may not use (11 atoms): 8 s on 4 vCPUs (Intel Xeon).", "r²SCAN single point, 6 runs (11 atoms): from 16 s (432 k-points, light settings) to 25 s (432 k-points, spin-polarised, light settings) on 4 vCPUs (Intel Xeon), summing to 2.0 min.", "r²SCAN single point, 5 runs: from 14 s to 23 s (both of those: 22 atoms, 216 k-points, spin-polarised, light settings) on 16 vCPUs (Intel Xeon), summing to 90 s.", "r²SCAN relaxation (11 atoms, 480 k-points, 6 steps): 14 s on 16 vCPUs (Intel Xeon).", "r²SCAN single point with band energies (11 atoms, 560 k-points, bands at 429 k-points): 9 s on 16 vCPUs (Intel Xeon).", "Together these used 39 vCPU-minutes."]}}